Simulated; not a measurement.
{"formula": "Fe2RhPd5", "space_group": "Pbam", "property": "magnetic ground state among collinear orders", "method": {"name": "r²SCAN", "program": "dft", "known_error": "On metals of V to Ni other than oxides and halides in our tests, it told rightly whether a magnet has a net moment or is an antiferromagnet in 82 of 96, made strong magnets' net moments 14% too large on average, and gave moments to 13 of 22 that have no magnetic order. Its competing phases and elements may have used any of our builds. Put on one zero, their energies agreed within 0.13 meV per atom in nine of ten, but about one magnetic run in fifty ended in another state."}, "notes": ["The moments are spins alone, and a site's is that within a sphere whose radius is about 0.4 of its atom's shortest bond.", "A label such as Pd1 counts that element's sites, in the structure's order.", "Moments that are too large can reverse the polarisation's sign, as they do in iron.", "r²SCAN puts the magnetic metals Cr, Fe and Co too low in energy beside many of their compounds, so one that has been made can seem unstable, most of all where that element is among its competing phases.", "In our tests r²SCAN made most magnetic metals' net moments too large, a few by over half. A weak moment can be several times too large, and even a large one may not be real."], "caution": "Some of these results are doubtful; see the notes after them.", "values": {"magnetic_order": "ferromagnetic", "kind_of_order_is_decided_in_this_method": true, "net_moment_μB_per_formula_unit": 9.63, "magnetisation_T": 0.98, "site_moments_μB": {"Fe": 3.51, "Rh": 1.0, "Pd1": 0.41, "Pd2": 0.41, "Pd3": 0.39}, "spin_polarisation_at_fermi_level_percent": -43, "list_of_orders": [{"order": "parallel spins", "energy_meV_per_magnetic_atom": 0}, {"order": "spins opposed in none of the Fe–Fe pairs at 3.74 Å, half at 3.82 Å, none at 3.90 Å and 3/10 at 5.46 Å", "energy_meV_per_magnetic_atom": 106}, {"order": "spins opposed in all of the Fe–Fe pairs at 3.74 Å, none at 3.82 Å, 1/3 at 3.90 Å and half at 5.46 Å", "energy_meV_per_magnetic_atom": 119}, {"order": "spins opposed in none of the Fe–Fe pairs at 3.74 Å, none at 3.82 Å, 2/3 at 3.90 Å and 7/10 at 5.46 Å", "energy_meV_per_magnetic_atom": 120}]}, "structure": {"cell": {"a": 5.464, "b": 10.92, "c": 3.824}, "sites": [["Fe", "4g", 0.2397, 0.1221, 0], ["Rh", "2b", 0, 0, 0.5], ["Pd", "2d", 0, 0.5, 0.5], ["Pd", "4g", 0.2458, 0.3757, 0], ["Pd", "4h", 0.0079, 0.7506, 0.5]], "relaxed_in": "r²SCAN", "starting_structure": "a calculated one from the Alexandria database"}, "ground_state": {"method": "r²SCAN", "program": "dft", "energy_above_hull_meV_per_atom": 31}, "notes_on_the_results": {"notes": ["By their coarse meshes of k-points, the list's energies can be several meV off.", "The polarisation is averaged over about 0.1 eV, and is negative since it favours the minority spin.", "This is the lowest state found from 16 collinear starts. The list's distances and energies, per Fe, are from rougher runs with fewer k-points, on the structure relaxed from parallel spins. With the two compared states relaxed and with the full k-points, the best other state of short period (spins opposed in none of the pairs at 3.74 Å, all at 3.82 Å, none at 3.90 Å and 3/5 at 5.46 Å) lies 121 meV per Fe higher. An order that turns over less often, as with two layers up and two down, or unevenly, as with one spin in four, lies closer to parallel spins, at +106 meV per Fe in the rougher runs, but isn't counted as the best other state. The list leaves out further states, from +121 up.", "The ground state leaves out spin–orbit coupling, which is strong on Rh, and can change or remove the moments, and with them the order and any gap."]}}